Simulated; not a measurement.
{"title": "On bare amorphous HfO₂, one Hf atom takes 1 Me₂amd", "sort": "removal by an acid", "process": "A model of a step in thermal atomic layer etching. Materials and reagents are varied systematically, so this pair needn't be a known or workable etch.", "surface": "bare amorphous HfO₂. The reacting atom is one of the top Hf atoms, chosen for its low coordination. It starts with 5 O as neighbours.", "notation": "Each energy is that of its equation's right side less the left, so it's negative where energy is released. What isn't in square brackets is a gas. Me₂amd is N,N'-dimethylacetamidinate.", "series": [{"series": "On oxides, a metal atom takes 1 Me₂amd", "what_changes": "the surface", "here": "bare amorphous HfO₂"}, {"series": "On bare amorphous HfO₂, one Hf atom takes 1 of an anionic ligand", "what_changes": "the ligand", "here": "Me₂amd"}, {"series": "On bare amorphous HfO₂, one Hf atom takes one Me₂amd after another", "what_changes": "their number", "here": 1}], "method": {"slab": "The slab was cut from a glass that the learned potential PET-MAD-S 1.6 quenched from the melt, and that r²SCAN+rVV10 relaxed to zero stress. Its lower part is held, and carries three split water molecules. That potential placed the water, and annealed the slab, and r²SCAN+rVV10 then chose among several forms. For this record DFT relaxed all but the 49 held atoms of the slab's 93 (Hf₂₈H₆O₅₉), in a periodic cell of 11.05 by 10.82 Å at 92° (1.19 nm²) that is 30 Å high.", "dft": "Plane-wave PAW DFT in our DFT code, with a cutoff of 570 eV (around which the plane waves fade out), the Γ point alone, Gaussian smearing of 0.02 eV and a dipole correction. Each gas is one molecule in a box, at the same cutoff. Structures were converged on r²SCAN+rVV10's own forces, to 0.03 eV/Å unless a doubt says otherwise, by our optimiser, in which a learned potential only chooses the next point. Each energy is then a single point with a search for lower electronic states, magnetic ones included. The values in HSE06-D3(BJ), rev-vdW-DF2, RPBE and ωB97M-V are such single points on r²SCAN+rVV10's structures, and not those methods' own minima or saddles. RPBE has no dispersion term, so can put a state that dispersion binds, as it does a large adsorbed molecule, far too high.", "search": "Each changed surface was searched with the potential PET-MAD-S 1.6, learned from r²SCAN without spin, with D3(BJ) added, in 432 relaxations from random starts, short hot dynamics, ligands placed anew, hops of anions and hops of protons. Only forms in which every ligand is whole and bonded to the reacting atom, and no other metal atom has moved by over 1.6 Å, were counted. Those counts include a deeper search, from new starts and with more moves of anions, for the surface with 1 Me₂amd on its Hf atom and 1 H on its O atoms. Molecules' shapes and spins were searched with the learned potential OrbMol-v2. DFT relaxed the lowest one or few of each, and its own lowest is given. A lower form may exist."}, "known_errors": ["This sort missed our check against whether acetylacetone etches oxide powders continuously, a little or not at all, which tests only an order. Over 9 cases, the energy of an atom's whole removal from one flat face in r²SCAN+rVV10 put 7 of 20 like pairs (35%) in the measured order, where the mark was 75% and chance gives 50%. So these energies alone don't tell which oxides an acid etches. No other acid was tested. Split afterwards, 4 of 6 pairs of one valence were right, but only 3 of the other 14. The likely reason is that these energies lack the entropy of the gas that is used up, and so favour a metal that takes more ligands.", "A search with twice the effort and another seed led DFT to a form of one of the changed surfaces over 0.1 eV lower in 11 of 46 repeated cases (by up to 1.33 eV). Those repeats were made without any deeper search. On halides, slabs with 1.5 to 2.1 times the atoms changed 12 cases' energies by 0.076 eV on average (2.1% of their mean size), and by at most 0.22. VASP, on the same structures and where it found the same total moments, changed 26 cases' energies by 0.035 eV on average (1.3% of their mean size), and by at most 0.18. A finer k-mesh changed 24 cases' energies by 0.007 eV on average (0.2% of their mean size), and by at most 0.08.", "With two or more ligands on the atom, one search alone can miss a far lower form. ", "Molecules and crystals passed our check of the changes between like cases, against measured or tabulated enthalpies, which include the vibrations that these energies lack. r²SCAN+rVV10's mean errors, with their shares of the enthalpies' mean size, were 0.17 eV (5%) for 19 sublimations of halides, 0.10 eV (9%) for 13 gaseous dimers and adducts, 0.31 eV (33%) for 9 gas reactions that each exchange two to four F for Cl (half of it from InF₃ alone) and 0.33 eV (35%) for 4 reactions that form gaseous acetylacetonates. In the first two groups its values mostly lie above the enthalpies. On r²SCAN+rVV10's structures the four shares were 4, 8, 50 and 52% in HSE06-D3(BJ); 11, 10, 39 and 46% in rev-vdW-DF2; 43, 42, 41 and 53% in RPBE; 4, 5, 35 and 24% in ωB97M-V.", "Energies are electronic ones, extrapolated to no smearing, with no zero-point, thermal or entropy terms and no spin–orbit coupling. They hold for this slab and coverage, and the slab's size wasn't varied for this case.", "These are differences between minima. No barrier was calculated, nor any decomposition of the ligands, and each gas is the one written molecule, though some would condense or form larger ones."], "doubts": ["This is one patch of 1.2 nm² of one glass, whose sites differ from each other and from other patches'."], "values": [{"quantity": "energy to take up the last ligand from its acid", "definition": "[the starting surface] + H(Me₂amd) → [the surface with 1 Me₂amd on its Hf atom and 1 H on its O atoms]", "eV": {"r²SCAN+rVV10": -2.68, "HSE06-D3(BJ)": -2.75, "rev-vdW-DF2": -2.28, "RPBE": -0.79, "ωB97M-V": -2.8}, "agreement": "The 4 methods with dispersion agree on the sign, and span 0.52 eV, or 19% of r²SCAN+rVV10's value. RPBE, without dispersion, has the same sign as r²SCAN+rVV10."}], "states": {"about": "All of these are r²SCAN+rVV10's, unless a key names another method. An atom's number is its place in the cell, and a bonded neighbour is any atom within about 1.3 times the sum of the covalent radii. A slab's gap and edges are those of the whole thin slab at its k-points, surface states and underside included, so they aren't the material's own. The dipole is the whole cell's, and is positive where its positive end is on top. Numbers differ from state to state. Positions are those of the reacting atom, its ligands and their bonded neighbours, or of the atoms around a vacancy, with the vacuum along +z.", "each": [{"state": "the starting surface", "formula": "Hf₂₈H₆O₅₉", "bonded_neighbours_Å": {"Hf84": "O68 2.01, O83 2.01, O54 2.02, O81 2.06, O78 2.22"}, "bonds_that_tie_it_to_the_surface_Å": {"Hf84": [2.01, 2.01, 2.02, 2.06, 2.22]}, "bader_charges_e": {"Hf84": 2.67}, "gap_eV": {"r²SCAN+rVV10": 4.29, "HSE06-D3(BJ)": 5.35}, "band_edges_from_the_vacuum_eV": {"r²SCAN+rVV10": {"highest_filled": -7.09, "lowest_empty": -2.8}, "HSE06-D3(BJ)": {"highest_filled": -7.79, "lowest_empty": -2.43}}, "dipole_e_Å": -0.37, "positions_Å": "O54 0.50 6.81 13.90; O68 3.05 8.14 14.26; O78 0.85 4.96 15.83; O81 3.36 5.31 15.56; O83 0.99 8.44 15.93; Hf84 1.97 6.80 15.29"}, {"state": "the surface with 1 Me₂amd on its Hf atom and 1 H on its O atoms", "formula": "Hf₂₈C₄H₁₆N₂O₅₉", "other_starts_relaxed_by_dft_lie_higher_by_eV": [0.15, 0.43], "bonded_neighbours_Å": {"Hf84": "O81 2.07, O68 2.12, O83 2.19, O78 2.27, O54 2.29, N94 2.20, N98 2.22, C96 2.67", "H109": "O82 0.96"}, "bonds_that_tie_it_to_the_surface_Å": {"Hf84": [2.07, 2.12, 2.19, 2.27, 2.29]}, "ligands'_bonds_to_metal_atoms_Å": ["Me₂amd: N94–Hf84 2.20, C96–Hf84 2.67, N98–Hf84 2.22"], "rise_from_its_starting_place_Å": 0.31, "bader_charges_e": {"Hf84": 2.7, "N94": -1.34, "N98": -1.35, "sum over the ligands": -0.59}, "gap_eV": {"r²SCAN+rVV10": 3.16, "HSE06-D3(BJ)": 4.07}, "band_edges_from_the_vacuum_eV": {"r²SCAN+rVV10": {"highest_filled": -4.84, "lowest_empty": -1.68}, "HSE06-D3(BJ)": {"highest_filled": -5.36, "lowest_empty": -1.29}}, "dipole_e_Å": 0.31, "positions_Å": "O54 0.48 6.85 13.98; O68 3.03 8.14 14.24; O78 0.92 4.88 15.83; O81 3.38 5.21 15.26; O82 3.05 10.80 16.70; O83 1.02 8.68 15.85; Hf84 2.10 6.80 15.59; N94 1.88 6.58 17.77; C95 1.04 5.95 18.75; C96 3.02 7.19 18.07; C97 3.60 7.34 19.44; N98 3.62 7.65 16.97; C99 4.87 8.36 17.04; H100 0.65 6.66 19.49; H101 0.19 5.51 18.24; H102 1.55 5.14 19.29; H103 2.97 6.90 20.20; H104 3.74 8.40 19.66; H105 4.59 6.88 19.48; H106 5.67 7.74 17.46; H107 5.16 8.65 16.03; H108 4.79 9.27 17.63; H109 2.40 10.90 17.41"}, {"state": "H(Me₂amd)", "formula": "C₄H₁₀N₂", "other_starts_relaxed_by_dft_lie_higher_by_eV": [0.05], "bonded_neighbours_Å": {"H1": "N2 1.00"}, "bader_charges_e": {"H1": 0.39, "N6": -1.24}}]}, "run_times": ["r²SCAN+rVV10 relaxation in our DFT code, with the learned potential PET-MAD choosing the steps, 4 runs (93 to 109 atoms): 36 to 501 s each on 16 vCPUs (AMD EPYC, Intel Xeon).", "r²SCAN+rVV10 single point in our DFT code, with a search for lower electronic states, 4 runs (93 to 109 atoms): 109 to 209 s each on 16 vCPUs (AMD EPYC, Intel Xeon).", "search for low forms with the learned potential PET-MAD and D3(BJ), 4 runs (96 to 109 atoms): 1,393 to 2,325 s each on 16 vCPUs (AMD EPYC, Intel Xeon).", "search for low forms with the learned potential PET-MAD and D3(BJ) (93 atoms): 1,671 s on 32 vCPUs (AMD EPYC).", "rev-vdW-DF2 single point in our DFT code, with a search for lower electronic states, 2 runs (93 to 109 atoms): 45 to 112 s each on 16 vCPUs (AMD EPYC, Intel Xeon).", "RPBE single point in our DFT code, with a search for lower electronic states, 2 runs (93 to 109 atoms): 38 to 41 s each on 16 vCPUs (AMD EPYC).", "HSE06-D3(BJ) single point in our DFT code, with a search for lower electronic states (93 atoms): 17 s on one H200.", "ωB97M-V single point in our DFT code, with a search for lower electronic states (93 atoms): 49 s on one H200.", "HSE06-D3(BJ) single point in our DFT code, with a search for lower electronic states (109 atoms): 719 s on 16 vCPUs (Intel Xeon).", "ωB97M-V single point in our DFT code, with a search for lower electronic states (109 atoms): 5,252 s on 16 vCPUs (Intel Xeon).", "search for a molecule's low forms with the learned potential OrbMol-v2 (16 atoms): 80 s on 8 vCPUs (AMD EPYC).", "r²SCAN+rVV10 relaxation of a molecule in our DFT code, with the learned potential OrbMol-v2 choosing the steps, 2 runs (16 atoms): 28 to 30 s each on 16 vCPUs (AMD EPYC).", "r²SCAN+rVV10 single point of a molecule in our DFT code, with a search for lower electronic states, 2 runs (16 atoms): 45 to 47 s each on 8 vCPUs (AMD EPYC).", "rev-vdW-DF2 single point of a molecule in our DFT code, with a search for lower electronic states (16 atoms): 47 s on 8 vCPUs (AMD EPYC).", "RPBE single point of a molecule in our DFT code, with a search for lower electronic states (16 atoms): 29 s on 8 vCPUs (AMD EPYC).", "HSE06-D3(BJ) single point of a molecule in our DFT code, with a search for lower electronic states (16 atoms): 27 s on 16 vCPUs (AMD EPYC).", "ωB97M-V single point of a molecule in our DFT code, with a search for lower electronic states (16 atoms): 129 s on 16 vCPUs (AMD EPYC)."]}